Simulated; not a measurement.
{"film": "amorphous In–Ga–Zn oxide (In:Ga:Zn = 3:1:2)", "defect": "one added H", "series": "Added H atoms in amorphous In–Ga–Zn oxide (In:Ga:Zn = 3:1:2), from site to site", "method": "Plane-wave PAW DFT in our DFT code, at the one k-point (¼, ¼, ¼) and at the film's own fixed lattice. r²SCAN found the structures, with the middle of a smooth cutoff at 330 eV in the searches and then at 540 eV. HSE06, DD-PBE0 and HISS are single points at those structures, at 510 eV. DD-PBE0 has 1/ε∞ = 0.26 of exact exchange, by the film's calculated ε∞, and HISS is a double range-separated hybrid. An even number of electrons was relaxed without spin, and then tested for a lower magnetic state in r²SCAN, but in the hybrids only at saddles with a narrow gap. \"HSE06, relaxed\" is no single point, but has each structure converged again in HSE06. At each charge DFT relaxed starting structures about the site, and for a full shell that stayed there a learned potential proposed more. The lowest form at the site was taken, which needn't be the lowest in the cell. Where hops were searched, it then settled, step by step, into any lower minimum that it reaches with its electrons kept, either over less than 0.2 eV or, if that minimum is no hop away, by a way no higher than its lowest hop. Values are for the settled form unless they say otherwise. H was searched throughout one sphere, of radius 3.5 Å about an O, so its forms lie at different places. At +1 it's a hydroxyl. At −1 it was searched as H⁻ on metal, and separately as a hydroxyl beside two electrons that metals trap within 4.2 Å of the H, and a level takes the lower of those in each method unless it says otherwise. That second search mostly began by drawing two metals together as the O between them made way. It had no learned potential, hops or settling, so how fast its form arises is unknown, and charge 0 wasn't started from it. A hop moves an O or H by over 1.5 Å to another site, or changes what an H is bonded to. It keeps any trapped electrons at every minimum and saddle on its way, and in r²SCAN has a barrier back of at least 0.15 eV. Its barrier is r²SCAN's highest saddle over the start, with no zero-point energy or correction for images. Where it has several, those within 0.1 eV of that one were tested too, and some lower ones, as where its prefactor is large. Its rate adds the waiting time over any of them that lengthens the wait by a quarter or more in some method. An untested one may still be the slowest. A rate is along that one way, and counts no time in any minimum but the start. A hop's end may fall further. A single hop may be undone, so these aren't the activation energies of diffusion. Climbing-image nudged elastic bands (NEBs) ran towards the likeliest neighbouring minima. A saddle was sought at each hump, and any that converged was relaxed down both sides, until saddles, or NEBs with no hump, joined the two ends, or a few rounds had run. The lowest hops found are given, with each sort of end in turn. Rates are from harmonic transition-state theory with quantum modes and no thermal expansion, times Skodje and Truhlar's tunnelling factor for a parabolic barrier. A prefactor is one saddle's rate divided by exp(−barrier/kT), so it includes the zero-point energy, which the barrier leaves out. Every method's rate has r²SCAN's prefactor, in which any other mode within 15 cm⁻¹ of zero counts as 15. The modes are the whole cell's, at the lower cutoff. Structures and charges are r²SCAN's. In, Ga and Zn count as bonded to O within 2.65, 2.35 and 2.5 Å, and to H within 2.45, 2.2 and 2.25. A bond to O is broken or made if it passes that by 0.15 Å on both sides. Coordinates are in Å from the O, the vacant site, the H or the middle of two H.", "film's_making": "The film is modelled by 7 cubic, periodic and stoichiometric cells of 168 atoms, with no surface and no hydrogen of their own. A learned potential cooled each from a melt, at 10 K/ps from 1,900 to 700 K, at no pressure. 1 more of this film's cells was dropped for beginning to crystallise. r²SCAN relaxed the cells to zero pressure, though a cube keeps a shear stress of about 1 GPa, and aged them: it put a vacancy (neutral, and +2) or a proton at each O, or a hydride beside each metal atom, relaxed, undid that and relaxed again, and kept any form that was over 0.04 eV lower with no O–O or metal–metal bond. A wider search can still find lower ones. A sputtered or ALD film isn't made so, and its structure may differ.", "known_errors": "At 34 sites r²SCAN's search was repeated with twice the effort and another seed. Of their 50 lowest barriers, 37 stayed within 0.05 eV. The rest moved by a median of 24%, and three several-fold, mostly as the defect began in another form. At the full cutoff and with opposite finite differences, 12 hops' r²SCAN prefactors moved by 0.08 of a decade (root mean square; 20%), but the harmonic approximation itself wasn't tested. Converged again in cells eight times as large, in r²SCAN at the lower cutoff, 61 barriers moved by 0.10 eV (root mean square; 12% of their mean), and most where the defect rearranges the film widely. Nine more had saddles whose filled level lay over r²SCAN's conduction edge or within 0.3 eV of it, and at least four of those ionised. Even with their electrons kept at the defect, the nine fell by 25% on average (17% in HSE06 at those structures), and two by over 75%. At the same structures, 31 r²SCAN barriers differed in VASP by 0.05 eV (root mean square; 6%). Against the RPA at the same structures, 36 barriers of defects with H were on average 12% lower in r²SCAN, and 7 to 8% in HSE06 and DD-PBE0, while HISS's scattered by 12%. For 24 of bare vacancies, the root mean square difference was 5% in HSE06 and DD-PBE0, 10% in r²SCAN and 14% in HISS. ", "lab_check": "We found no measurement of single hops in a film, or of H⁻'s, so only H⁺'s long-range diffusion was tested. For H⁺ in crystalline In₂O₃, HSE06's diffusivity at 450 °C was 6 times the measured one, within our bar of 30 times, but its activation energy was 44% (0.21 eV) too high, which misses our bar of 25%. In amorphous InGaZnO₄, HSE06's diffusivity (a geometric mean of eight cells) was off from four measured ones by a factor of 12 (from the logarithms' root mean square), within the bar of 30, being about 12 times too low at 100 °C and 19 times too high at 400. Its activation energy was 54% (0.44 eV) over the slope through those four, which misses the bar of 25%, and the other methods' were 46 to 68% over. The search was widened after the first comparison, in which HSE06 had a factor of 14 and 61%. The four are from one study, by way of a later paper's figure, of films rich in H whose ratio we took to be 1:1:1, and don't lie on one line: deuterium's slope up to 200 °C is 0.89 eV, and H's from 300 °C is 1.29. In crystalline ZnO, where we set no bar as measured slopes disagree, HSE06's diffusivity at 300 °C was about 85 times two measured ones, which traps may lower. Models of films' anneals and transistors' drift that were built on like calculations have missed their tests against measurements.", "cell": {"atoms": "In36 Ga12 Zn24 O96", "side_Å": 12.87, "film's_density_g/cm³": 6.19}, "site": "cell 2, site 145, an O that was chosen at random, apart from its cell's others", "charges": [{"charge": "+1", "start": {"hydrogen_is": "a hydroxyl", "hydrogen": [{"nearest_O_Å": 0.972, "next_O_Å": 2.37, "between_those_O_Å": 2.9, "nearest_O's_metals": "In at 2.32 Å (6 O), In at 2.34 Å (6 O), In at 2.36 Å (6 O)", "Bader_charge_e": 0.57}]}, "search": "19 relaxations at neighbouring places, 35 NEBs and 42 saddles", "hops": [{"hop": "the proton moves to another O", "saddles_on_the_way": 3, "at_the_highest": "H turns on its O", "H_moves_Å": [2.67], "film's_change": {"furthest_move": "Zn by 0.82 Å", "move_over_0.5_Å": "1 Zn", "bonds_broken": "1 Zn–O", "bonds_made": "1 Zn–O"}, "saddle": {"its_unstable_mode_moves_most": "H", "hydrogen": [{"nearest_O_Å": 0.963, "next_O_Å": 2.49, "between_those_O_Å": 3.04, "nearest_O's_metals": "In at 2.17 Å (6 O), In at 2.20 Å (6 O)", "Bader_charge_e": 0.52}], "atoms_within_3.5_Å_of_the_moving_H_xyz": "H 0.00 0.00 0.00; O 0.73 0.51 0.38; In -1.04 -2.16 0.21; O -1.74 -0.77 1.61; In 0.33 2.40 -0.59; In 2.07 -0.81 1.51; O -1.67 -1.24 -1.82; Zn -2.50 0.94 1.18; O 0.74 -2.59 1.31; O -1.50 2.54 0.69; O -0.93 1.98 -2.37; O 2.08 1.82 -1.87; O 0.26 -3.12 -1.51; O 3.01 -1.74 -0.14", "imaginary_wavenumber_cm⁻¹": 508}, "end": {"hydrogen_is": "a hydroxyl", "hydrogen": [{"nearest_O_Å": 1.015, "next_O_Å": 1.54, "between_those_O_Å": 2.51, "nearest_O's_metals": "Zn at 1.96 Å (4 O), In at 2.25 Å (5 O), In at 2.59 Å (6 O)", "Bader_charge_e": 0.6}]}, "end_over_the_start_eV": {"r²SCAN": 0.23, "HSE06": 0.11, "DD-PBE0": 0.1, "HISS": 0.01, "HSE06, relaxed": 0.12}, "barrier_eV": {"r²SCAN": 0.55, "HSE06": 0.53, "DD-PBE0": 0.53, "HISS": 0.48, "HSE06, relaxed": 0.54}, "barrier's_range_across_methods": {"eV": 0.07, "percent_of_their_mean": 14}, "zero-point_change_eV": -0.01, "rates": {"100 °C": {"prefactor_THz": 22.0, "log10_of_the_rate_per_second": {"r²SCAN": 5.8, "HSE06": 6.2, "DD-PBE0": 6.2, "HISS": 6.8, "HSE06, relaxed": 6.0}, "range_in_decades": 1.0, "H's_rate_over_D's": 1.6}, "250 °C": {"prefactor_THz": 21.0, "log10_of_the_rate_per_second": {"r²SCAN": 8.0, "HSE06": 8.2, "DD-PBE0": 8.2, "HISS": 8.7, "HSE06, relaxed": 8.1}, "range_in_decades": 0.7, "H's_rate_over_D's": 1.5}, "400 °C": {"prefactor_THz": 20.0, "log10_of_the_rate_per_second": {"r²SCAN": 9.2, "HSE06": 9.3, "DD-PBE0": 9.4, "HISS": 9.7, "HSE06, relaxed": 9.3}, "range_in_decades": 0.6, "H's_rate_over_D's": 1.4}}}, {"hop": "the proton moves to another O", "saddles_on_the_way": 1, "H_moves_Å": [2.25], "film's_change": {"furthest_move": "Zn by 0.55 Å", "move_over_0.5_Å": "1 Zn and 1 In", "bonds_broken": "2 In–O", "bonds_made": "1 In–O and 1 Zn–O"}, "saddle": {"its_unstable_mode_moves_most": "H", "hydrogen": [{"nearest_O_Å": 1.252, "next_O_Å": 1.26, "between_those_O_Å": 2.44, "nearest_O's_metals": "In at 2.25 Å (6 O), In at 2.26 Å (6 O), In at 2.29 Å (6 O)", "Bader_charge_e": 0.58}], "atoms_within_3.5_Å_of_the_moving_H_xyz": "H 0.00 0.00 0.00; O -0.94 0.66 0.50; O 0.99 -0.78 0.11; In 0.45 -0.18 2.11; In -2.41 -1.02 0.70; Zn 2.60 -0.37 -0.98; O -0.83 -1.95 1.88; O 0.46 2.45 -1.35; O -1.32 -2.36 -1.09; In 0.15 -3.01 0.23; In -1.34 2.81 -0.08; O 1.67 1.63 2.21; In 0.61 1.00 -3.03; In 1.77 2.75 0.36; O 1.99 -0.45 -2.76", "imaginary_wavenumber_cm⁻¹": 1323}, "end": {"hydrogen_is": "a hydroxyl", "hydrogen": [{"nearest_O_Å": 0.968, "next_O_Å": 2.43, "between_those_O_Å": 2.95, "nearest_O's_metals": "In at 2.19 Å (6 O), Zn at 2.22 Å (5 O), In at 2.26 Å (6 O)", "Bader_charge_e": 0.58}]}, "end_over_the_start_eV": {"r²SCAN": -0.05, "HSE06": -0.08, "DD-PBE0": -0.09, "HISS": -0.13, "HSE06, relaxed": -0.08}, "barrier_eV": {"r²SCAN": 0.81, "HSE06": 0.83, "DD-PBE0": 0.84, "HISS": 0.92, "HSE06, relaxed": 0.82}, "barrier's_range_across_methods": {"eV": 0.1, "percent_of_their_mean": 12}, "zero-point_change_eV": -0.13, "rates": {"100 °C": {"prefactor_THz": 2800.0, "log10_of_the_rate_per_second": {"r²SCAN": 4.5, "HSE06": 4.3, "DD-PBE0": 4.1, "HISS": 3.1, "HSE06, relaxed": 4.4}, "range_in_decades": 1.4, "H's_rate_over_D's": 8.6}, "250 °C": {"prefactor_THz": 440.0, "log10_of_the_rate_per_second": {"r²SCAN": 6.8, "HSE06": 6.7, "DD-PBE0": 6.5, "HISS": 5.8, "HSE06, relaxed": 6.7}, "range_in_decades": 1.0, "H's_rate_over_D's": 3.7}, "400 °C": {"prefactor_THz": 200.0, "log10_of_the_rate_per_second": {"r²SCAN": 8.2, "HSE06": 8.1, "DD-PBE0": 8.0, "HISS": 7.4, "HSE06, relaxed": 8.1}, "range_in_decades": 0.8, "H's_rate_over_D's": 2.7}}}, {"hop": "the proton moves to another O", "saddles_on_the_way": 1, "H_moves_Å": [2.11], "film's_change": {"furthest_move": "O by 0.46 Å", "bonds_broken": "1 Zn–O"}, "saddle": {"its_unstable_mode_moves_most": "H", "hydrogen": [{"nearest_O_Å": 1.231, "next_O_Å": 1.32, "between_those_O_Å": 2.48, "nearest_O's_metals": "Ga at 1.98 Å (4 O), In at 2.22 Å (5 O), In at 2.26 Å (6 O)", "Bader_charge_e": 0.59}], "atoms_within_3.5_Å_of_the_moving_H_xyz": "H 0.00 0.00 0.00; O -0.28 -1.16 -0.31; O 0.02 1.00 0.87; In -1.37 -0.72 1.56; O 2.57 -0.62 0.73; Ga -1.76 -1.54 -1.57; In 1.60 0.29 2.36; O 0.39 -1.58 2.36; In 1.29 -2.50 0.61; O -2.56 0.05 -1.33; In -0.20 3.19 0.29; O -0.07 0.75 -3.19; O 1.62 2.90 -0.95", "imaginary_wavenumber_cm⁻¹": 1381}, "end": {"hydrogen_is": "a hydroxyl", "hydrogen": [{"nearest_O_Å": 0.972, "next_O_Å": 2.42, "between_those_O_Å": 3.18, "nearest_O's_metals": "Ga at 2.03 Å (4 O), In at 2.20 Å (6 O), In at 2.46 Å (5 O)", "Bader_charge_e": 0.59}]}, "end_over_the_start_eV": {"r²SCAN": 0.23, "HSE06": 0.23, "DD-PBE0": 0.23, "HISS": 0.23, "HSE06, relaxed": 0.25}, "barrier_eV": {"r²SCAN": 1.07, "HSE06": 1.06, "DD-PBE0": 1.07, "HISS": 1.13, "HSE06, relaxed": 1.07}, "barrier's_range_across_methods": {"eV": 0.07, "percent_of_their_mean": 7}, "zero-point_change_eV": -0.11, "rates": {"100 °C": {"prefactor_THz": 440.0, "log10_of_the_rate_per_second": {"r²SCAN": 0.2, "HSE06": 0.3, "DD-PBE0": 0.2, "HISS": -0.7, "HSE06, relaxed": 0.2}, "range_in_decades": 1.0, "H's_rate_over_D's": 10.3}, "250 °C": {"prefactor_THz": 62.0, "log10_of_the_rate_per_second": {"r²SCAN": 3.5, "HSE06": 3.6, "DD-PBE0": 3.5, "HISS": 2.9, "HSE06, relaxed": 3.5}, "range_in_decades": 0.7, "H's_rate_over_D's": 3.9}, "400 °C": {"prefactor_THz": 28.0, "log10_of_the_rate_per_second": {"r²SCAN": 5.5, "HSE06": 5.5, "DD-PBE0": 5.4, "HISS": 5.0, "HSE06, relaxed": 5.4}, "range_in_decades": 0.5, "H's_rate_over_D's": 2.8}}}]}, {"charge": "−1", "start": {"hydrogen_is": "H on metal", "hydrogen": [{"nearest_O_Å": 2.669, "its_metals": "Zn at 1.65 Å (3 O), Zn at 1.72 Å (4 O)", "Bader_charge_e": -0.43}]}, "search": "58 relaxations at neighbouring places, 24 NEBs and 24 saddles", "ionising": "It can give electrons to the conduction band, as it becomes a hydroxyl. In r²SCAN the lowest such way found has its top 1.33 eV over the start. That is only an upper bound, and has no rate, since the band lies well over its true edge at this k-point.", "hops": "None with a converged saddle and its electrons trapped all the way was found within about 2.5 eV, which doesn't show that there is none."}], "note_on_the_runs": "A run of rough relaxations has up to four, with the time of all and the steps of the longest.", "run_times": ["rough r²SCAN relaxations of a search, in our DFT code, 21 runs (169 atoms): 128 to 503 s each on 8 vCPUs (AMD EPYC).", "rough r²SCAN bands, with their saddles and descents, in our DFT code, 59 runs (169 atoms): 148 to 2,378 s each on 8 vCPUs (AMD EPYC).", "r²SCAN saddle search and single point, in our DFT code, 4 runs (169 atoms): 270 to 1,082 s each on 8 vCPUs (AMD EPYC).", "single points in HSE06, DD-PBE0, HISS, with the search for lower states, in our DFT code, 6 runs (169 atoms): 38 to 52 s each on one H200.", "HSE06 saddle search and single point, in our DFT code, 3 runs (169 atoms): 30 to 42 s each on one H200.", "r²SCAN relaxation and single point, in our DFT code, 3 runs (169 atoms): 235 to 239 s each on 8 vCPUs (AMD EPYC).", "HSE06 relaxation and single point, in our DFT code, 3 runs (169 atoms): 21 to 29 s each on one H200.", "the whole cell's rough r²SCAN force constants, by finite differences, in our DFT code, 4 runs (169 atoms): 168 to 210 s each on one H200."]}